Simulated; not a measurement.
{"formula": "ZrRh3", "space_group": "Pm-3m", "property": "sound speeds, the Debye temperature, and rough estimates of the thermal conductivity", "method": {"name": "Christoffel's equation for sound, starting from the crystal as relaxed in r²SCAN", "program": "VASP 6.6.1", "run_in": "r²SCAN", "by_quantity": ["Debye temperature, longitudinal speed of sound, transverse speed of sound: r²SCAN, from the elastic constants"], "in_general": "The elastic constants, from strained cells in the ground state's own method, give the speeds and the Debye temperature. Cahill's model gives the conductivity of a glass, and Slack's formula a rough one for the crystal, with no scattering calculated and the anharmonicity guessed from Poisson's ratio. In our test on 51 measured crystals, with r²SCAN's elastic constants, Slack's was typically off by a factor of 2.6, either way. The ground state's own program gives the stresses. Our own scripts fit the elastic constants to them, and apply the published formulas."}, "structure": {"cell": {"a": 3.931}, "sites": [["Zr", "1a", 0, 0, 0], ["Rh", "3c", 0, 0.5, 0.5]], "relaxed_in": "r²SCAN", "starting_structure": "a measured one from the Crystallography Open Database"}, "values": {"longitudinal_sound_speed_of_a_polycrystal_in_km/s": 5.97, "shear_sound_speed_of_a_polycrystal_in_km/s": 3.31, "Debye_mean_of_the_sound_speeds_in_km/s": 3.67, "highest_sound_speed_in_any_direction_in_km/s": 6.27, "lowest_sound_speed_in_any_direction_in_km/s": 2.8, "acoustic_impedance_of_a_polycrystal_in_MRayl": 65.3, "Debye_temperature_from_the_elastic_constants_in_K": 441, "least_lattice_thermal_conductivity_at_300_K_by_Cahill's_model_in_W/(m_K)": 0.99, "lattice_thermal_conductivity_at_300_K_by_Slack's_formula_in_W/(m_K)": null}, "notes_on_the_results": {"notes": ["Sound, from the elastic constants by VASP's r²SCAN: in a polycrystal 5.97 km/s lengthwise and 3.31 in shear, from a bulk modulus of 229 GPa, a shear modulus of 120 GPa and a density of 10.94 g/cm³. Its acoustic impedance is 65.3 MRayl.", "The three waves' speeds in km/s are 5.61, 3.71 and 3.71 along a. Over all directions they range from 2.80 to 6.27.", "Debye temperature: 441 K, from a mean speed of 3.67 km/s, which is over the single crystal's directions and weights the slowest waves most.", "Cahill's model gives 0.99 W/(m K) at 300 K for the conductivity that its lattice would have as a glass, which is roughly the least that it could have.", "In r²SCAN it is a metal, whose electrons carry and scatter heat, so Slack's estimate is left out."]}, "run_times": {"this_calculation": ["The learned potential PET-OMat, finite-difference Hessian to precondition DFT's relaxation, 2 runs (4 atoms): 1 s each on 4 vCPUs (Intel Xeon).", "VASP, r²SCAN relaxation in a fixed cell for the elastic constants, 2 runs (4 atoms, 19×19×19 k-mesh, 1 step): 3.4 to 6.2 min each on 32 vCPUs (AMD EPYC).", "Together these used 5.1 vCPU-hours."]}}